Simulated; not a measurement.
{"formula": "Ba2BiTaO6", "space_group": "C2/m", "property": "phonon spectrum", "method": {"name": "harmonic phonons by finite displacements in r²SCAN", "program": "Our DFT code for the forces and phonopy 4.13 for the interpolation, with our own scripts for the force constants and sums", "known_error": "In our tests of r²SCAN, 11 of 136 crystals with a measured structure had an imaginary mode, and in 7 crystals whose lowest mode was at 20i to 73i cm⁻¹, VASP's lay within 9 cm⁻¹ of it."}, "notes": ["The LO–TO splitting is from Born charges and ε∞ found by perturbation theory in our DFT code with r²SCAN.", "The zone's boundary is listed only where a wave doubles the cell.", "A negative frequency is an imaginary one.", "Wavevectors q are in the reciprocal axes of the conventional cell.", "The vibrations are calculated without spin–orbit coupling, which can shift them with such heavy atoms.", "The remaining notes are on the crystal's structure and ground state.", "With spin–orbit coupling a gap in r²SCAN is usually too narrow, so it needn't be nearer the real one than the gap without."], "caution": "Some of these results are doubtful; see the notes after them.", "structure": {"cell": {"a": 10.462, "b": 6.046, "c": 6.11, "beta": 125.29}, "sites": [["Ba", "4i", 0.2488, 0, 0.7442], ["Bi", "2a", 0, 0, 0], ["Ta", "2d", 0, 0.5, 0.5], ["O", "4i", 0.2712, 0, 0.2073], ["O", "8j", 0.0347, 0.2678, 0.3073]], "relaxed_in": "r²SCAN", "starting_structure": "a calculated one from the Materials Project"}, "values": {"has_imaginary_modes": true, "most_imaginary_frequency_cm-1": -24, "most_imaginary_at": "q = (0, 2/5, 0)", "highest_frequency_cm-1": 785, "optical_frequencies_at_gamma_cm-1": [56, 60, 83, 87, 98, 100, 103, 104, 108, 109, 119, 177, 181, 183, 222, 232, 237, 245, 355, 360, 377, 383, 392, 405, 545, 546, 774], "frequencies_at_zone_boundary_cm-1": {"q = (1, 0, 0)": [14, 27, 56, 58, 63, 64, 84, 87, 87, 105, 108, 117, 121, 148, 197, 206, 214, 214, 262, 272, 327, 327, 351, 392, 404, 405, 423, 548, 668, 764], "q = (1/2, 1/2, 1/2)": [24, 48, 60, 70, 73, 76, 78, 79, 92, 93, 97, 107, 130, 172, 191, 192, 201, 228, 261, 264, 329, 333, 340, 395, 400, 405, 422, 549, 672, 762], "q = (1/2, 1/2, 0)": [37, 51, 67, 74, 75, 86, 90, 116, 121, 136, 139, 139, 148, 154, 162, 208, 224, 232, 271, 291, 340, 355, 364, 377, 456, 466, 504, 513, 681, 748], "q = (0, 0, 1/2)": [38, 57, 62, 71, 71, 73, 83, 92, 110, 120, 133, 149, 153, 153, 162, 175, 220, 257, 267, 267, 337, 347, 385, 390, 459, 462, 506, 510, 681, 748], "q = (1, 0, 1/2)": [40, 48, 66, 71, 76, 76, 82, 114, 117, 121, 137, 140, 150, 154, 166, 171, 235, 240, 257, 277, 336, 353, 389, 390, 457, 461, 506, 507, 682, 748]}, "dispersion_cm-1": {"(ζ, 0, 0)": {"ζ = 0": [0, 0, 0, 56, 60, 83, 96, 100, 103, 103, 109, 109, 119, 177, 181, 182, 183, 231, 232, 245, 334, 355, 360, 377, 383, 405, 545, 546, 634, 774], "ζ = 1/2*": [-22, 54, 64, 76, 78, 85, 89, 92, 109, 113, 114, 141, 142, 156, 180, 191, 204, 233, 254, 275, 342, 346, 362, 385, 414, 435, 503, 577, 679, 785], "ζ = 1": [14, 27, 56, 58, 63, 64, 84, 87, 87, 105, 108, 117, 121, 148, 197, 206, 214, 214, 262, 272, 327, 327, 351, 392, 404, 405, 423, 548, 668, 764]}, "(0, ζ, 0)": {"ζ = 0": [0, 0, 0, 56, 60, 87, 99, 100, 102, 103, 104, 109, 119, 168, 178, 183, 200, 222, 237, 245, 315, 355, 360, 377, 392, 405, 545, 546, 639, 774], "ζ = 1/3*": [-23, 28, 59, 74, 84, 85, 93, 97, 101, 109, 119, 124, 139, 158, 172, 199, 217, 221, 243, 262, 337, 351, 364, 371, 391, 412, 513, 522, 651, 752], "ζ = 1/2*": [-14, 41, 58, 71, 80, 90, 92, 97, 107, 112, 128, 136, 147, 152, 166, 212, 213, 232, 255, 279, 322, 361, 362, 373, 395, 432, 489, 490, 660, 741], "ζ = 1": [14, 27, 56, 58, 63, 64, 84, 87, 87, 105, 108, 117, 121, 148, 197, 206, 214, 214, 262, 272, 327, 327, 351, 392, 404, 405, 423, 548, 668, 764]}, "(0, 0, ζ)": {"ζ = 0": [0, 0, 0, 56, 60, 83, 98, 100, 103, 104, 109, 109, 111, 177, 181, 183, 186, 232, 232, 237, 341, 355, 360, 377, 383, 399, 545, 546, 640, 774], "ζ = 1/4*": [27, 38, 61, 72, 73, 82, 89, 96, 100, 102, 113, 130, 140, 163, 178, 185, 208, 238, 245, 248, 347, 355, 361, 384, 403, 422, 537, 541, 653, 768], "ζ = 1/2": [38, 57, 62, 71, 71, 73, 83, 92, 110, 120, 133, 149, 153, 153, 162, 175, 220, 257, 267, 267, 337, 347, 385, 390, 459, 462, 506, 510, 681, 748]}}, "density_of_states": {"bin_width_cm-1": 40, "percent_of_modes": [3, 15, 17, 11, 7, 7, 7, 2, 6, 6, 6, 2, 2, 3, 0, 0, 2, 1, 2, 2], "percent_imaginary": 0.1}, "mean_frequency_cm-1": null, "zero_point_energy_meV_per_atom": null, "vibrational_entropy_J_per_K_mol_atoms": null, "isochoric_heat_capacity_J_per_K_mol_atoms": null}, "ground_state": {"method": "r²SCAN", "program": "our DFT code", "energy_above_hull_meV_per_atom": 10, "magnetic_order": "none"}, "notes_on_the_results": {"notes": ["The force constants are from frozen waves at 6 distinct wavevectors, on a superlattice that is at least 12 Å across. One more wave was calculated, where the interpolation was imaginary. 2 further waves were calculated apart, and the interpolation doesn't use them.", "There are imaginary modes at 1 of the 9 wavevectors that were calculated. The lowest calculated mode is 24i cm⁻¹ at q = (0, 2/5, 0). It has 51% of its kinetic energy on O, 30% on Bi and 12% on Ba. O moves furthest. So the crystal would probably distort at 0 K, unless zero-point motion prevents it. Heat can make such a structure stable, which harmonic phonons can't show.", "The optical frequencies at Γ are without the shift of the longitudinal modes, which takes none above the highest.", "The sums over the modes don't count as values, since they need every mode to be real. With every imaginary mode, which is 0.1% of all, taken as a real one of the same size, the sums over the zone give a mean frequency of 246 cm⁻¹, a zero-point energy of 45.8 meV per atom, and at 298 K an entropy of 30.2 and a heat capacity of 21.4 J/(K·mol of atoms). The lowest gap in the spectrum runs from 577 to 635 cm⁻¹.", "The dispersion's lines are in the reciprocal axes of the conventional cell, and run from Γ up to the wave that doubles the primitive cell. A point with * is interpolated, which is least sure for the lowest branches, and can make a real mode imaginary. At ζ = 0 the longitudinal modes have their shift for that direction. Here the interpolation may well make the lowest modes too soft.", "The remaining notes are on the crystal's structure and ground state.", "Without spin–orbit coupling, a wide gap in r²SCAN of an oxide of Bi is typically within about 10% of the measured edge of absorption."]}, "run_times": {"this_property": ["Our DFT code, r²SCAN single point, 26 runs (10 atoms): from 13 s (120 k-points) to 28 s (128 k-points) on 4 vCPUs (AMD EPYC), summing to 9.2 min.", "Our DFT code, r²SCAN single point, 99 runs: from 10 s (20 atoms, 64 k-points) to 1.9 min (80 atoms, 18 k-points) on 16 vCPUs (AMD EPYC), summing to 41 min.", "Our DFT code, r²SCAN DFPT permittivity and Born charges with their ground state (10 atoms, 105 k-points, further k-points of its own for the field's response): 17 s on 16 vCPUs (Intel Xeon).", "phonopy, phonon spectrum and thermal properties from given force constants (10 atoms): 6 s on 4 vCPUs (AMD EPYC).", "phonopy, phonon density of states from given force constants (10 atoms): 4 s on 4 vCPUs (AMD EPYC).", "phonopy, phonon dispersion from given force constants (10 atoms): 2 s on 4 vCPUs (AMD EPYC).", "Together these used 12 vCPU-hours."]}}